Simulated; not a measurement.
{"formula": "La8Cu3O16", "space_group": "P1", "property": "relaxed structure and formation energy", "method": {"name": "r²SCAN", "program": "dft", "known_error": "On oxides and halides in our tests, it missed measured formation enthalpies by 0.07 eV per atom and volumes by 1% on average. Its competing phases and elements may have used one too. Put on one zero, their energies agreed within 0.13 meV per atom in nine of ten, but about one magnetic run in fifty ended in another state."}, "notes": ["The hull is built from a list of measured and predicted phases of these elements, in the same method. Most of those were relaxed by a learned potential and then loosely by DFT, which in a few left the potential's cell as it was.", "In our tests the cohesive energies of 22 transition metals missed by 0.4 eV per atom on average, and a compound carries its elements' errors in proportion.", "A label such as La1 counts that element's sites, in the structure's order.", "The formation energy is relative to double hcp La, fcc Cu and O₂ molecules.", "r²SCAN can choose the wrong magnetic order, or give one to a crystal that really has none."], "caution": "Some of these results are doubtful; see the notes after them.", "values": {"formation_energy_eV_per_atom": -2.906, "energy_above_hull_meV_per_atom": 45, "cohesive_energy_eV_per_atom": 6.19, "band_gap_eV": 0.26, "density_g_per_cm3": 7.03, "volume_Å3_per_atom": 13.63, "magnetic_order": "antiferromagnetic", "kind_of_order_is_decided_in_this_method": true, "net_moment_μB_per_formula_unit": 0.0, "dimensions_of_bonding": 3, "is_polar": true, "nearest_neighbours_Å": {"Cu–O": 1.8, "La–O": 2.34}, "neighbours": {"La1, La2, La3, La4, La5, La6, La7 and La8": "9 O at 2.34 to 2.88 Å", "Cu1, Cu2 and Cu3": "6 O (4 at 1.80 to 1.90 and 2 at 2.35 to 2.42 Å)", "O1, O3, O4 and O8": "2 Cu at 1.84 to 1.90 Å (178° apart) and 4 La at 2.61 to 2.68 Å", "O2, O5, O6 and O7": "1 Cu at 1.80 to 1.83 Å and 4 La at 2.54 to 2.60 Å", "O9, O10 and O14": "5 La (1 at 2.34 to 2.37 and 4 at 2.62 to 2.88 Å) and 1 Cu at 2.41 to 2.42 Å", "O11, O15 and O16": "1 Cu at 2.35 to 2.42 Å and 5 La at 2.34 to 2.87 Å", "O12 and O13": "5 La at 2.35 to 2.66 Å"}, "shortest_distances_of_other_pairs_Å": {"La–Cu": 3.19, "La–La": 3.61, "Cu–Cu": 3.73}, "lowest_mixture_of_other_formulas": [{"formula": "La4CuO7", "space_group": "C2/m", "share_of_atoms": 0.444, "formation_energy_eV_per_atom": -3.217, "structure_is_from": "Alexandria"}, {"formula": "LaCuO3", "space_group": "R-3c", "share_of_atoms": 0.37, "formation_energy_eV_per_atom": -2.266, "structure_is_from": "the Materials Project"}, {"formula": "La2O3", "space_group": "P-3m1", "share_of_atoms": 0.185, "formation_energy_eV_per_atom": -3.683, "structure_is_from": "the Materials Project"}], "energy_above_that_mixture_meV_per_atom": 45}, "structure": {"cell": {"a": 7.092, "b": 7.483, "c": 8.355, "alpha": 116.67, "beta": 96.7, "gamma": 105.22}, "sites": [["La", "1a", 0, 0, 0], ["La", "1a", -0.0017, 0.4815, 0.9964], ["La", "1a", 0.0009, 0.2417, 0.4864], ["La", "1a", 0.0072, 0.7248, 0.4841], ["La", "1a", 0.5479, 0.2027, 0.1345], ["La", "1a", 0.5516, 0.6879, 0.1378], ["La", "1a", 0.5547, 0.449, 0.6226], ["La", "1a", 0.5581, 0.934, 0.6244], ["Cu", "1a", 0.2778, 0.7157, 0.8116], ["Cu", "1a", 0.2766, 0.2145, 0.8093], ["Cu", "1a", 0.2775, 0.9648, 0.3106], ["O", "1a", 0.2731, 0.8382, 0.0595], ["O", "1a", 0.2792, 0.7246, 0.3102], ["O", "1a", 0.2819, 0.4703, 0.8113], ["O", "1a", 0.2733, 0.96, 0.8094], ["O", "1a", 0.2805, 0.5954, 0.5697], ["O", "1a", 0.2734, 0.3367, 0.0536], ["O", "1a", 0.2755, 0.2052, 0.3111], ["O", "1a", 0.2821, 0.0897, 0.5591], ["O", "1a", 0.6428, 0.0979, 0.3965], ["O", "1a", 0.6454, 0.8563, 0.8952], ["O", "1a", 0.6348, 0.3466, 0.9043], ["O", "1a", 0.6499, 0.6065, 0.4044], ["O", "1a", 0.9047, 0.3286, 0.2191], ["O", "1a", 0.9107, 0.8222, 0.2163], ["O", "1a", 0.9104, 0.5675, 0.7111], ["O", "1a", 0.9204, 0.0864, 0.7212]], "relaxed_in": "r²SCAN", "before_relaxation": {"source": "a calculated one from the Materials Project", "space_group": "P1", "cell": {"a": 7.107, "b": 7.541, "c": 8.421, "alpha": 116.53, "beta": 96.77, "gamma": 105.51}, "sites": [["La", "1a", 0, 0, 0], ["La", "1a", 0.001, 0.4785, 0.9958], ["La", "1a", 0.0025, 0.2398, 0.4827], ["La", "1a", 0.0072, 0.7301, 0.4886], ["La", "1a", 0.5486, 0.201, 0.1334], ["La", "1a", 0.5536, 0.691, 0.1397], ["La", "1a", 0.5566, 0.4513, 0.6239], ["La", "1a", 0.5582, 0.9308, 0.621], ["Cu", "1a", 0.2752, 0.7109, 0.8075], ["Cu", "1a", 0.2798, 0.2138, 0.81], ["Cu", "1a", 0.2798, 0.9645, 0.3101], ["O", "1a", 0.2732, 0.8373, 0.0582], ["O", "1a", 0.2748, 0.7206, 0.3091], ["O", "1a", 0.276, 0.4636, 0.8107], ["O", "1a", 0.2766, 0.9634, 0.8109], ["O", "1a", 0.2787, 0.5923, 0.565], ["O", "1a", 0.2799, 0.3381, 0.0549], ["O", "1a", 0.2827, 0.2092, 0.3111], ["O", "1a", 0.2849, 0.0925, 0.5611], ["O", "1a", 0.6443, 0.0914, 0.3932], ["O", "1a", 0.6437, 0.842, 0.8931], ["O", "1a", 0.6458, 0.3449, 0.9011], ["O", "1a", 0.6522, 0.607, 0.4041], ["O", "1a", 0.9031, 0.3158, 0.21], ["O", "1a", 0.9111, 0.8305, 0.2209], ["O", "1a", 0.9117, 0.5656, 0.7078], ["O", "1a", 0.916, 0.0717, 0.7175]]}}, "notes_on_the_results": {"notes": ["DFT reaches this structure both by itself and after a learned potential has taken the relaxation's first steps. No distortion of lower symmetry was looked for, except any that an order of spins or orbitals brings, so the crystal may be unstable against one.", "Through its 9 O, each La shares faces with 5 La and 3 Cu, edges with 4 La, and corners with 8 La and 0 to 1 Cu. Through their 6 O, Cu1 and Cu2 each share faces with 8 La, and corners with 2 La and 3 Cu (Cu–O–Cu 178°). Through its 6 O, Cu3 shares faces with 8 La, and corners with 2 La and 2 Cu (Cu–O–Cu 178°).", "No other structure of this formula was found to lie lower.", "Whether the band gap is direct is left open, since the calculated cell, of 54 atoms, is nearly 8 copies of a smaller one, whose bands it folds together.", "Without a U, the gap in r²SCAN of a compound with moments on an open d shell can be several times too narrow."]}, "run_times": {"relaxation_and_ground_state": ["The learned potential PET-MAD, first guess at the structure, which DFT may not use (27 atoms): 15 s on 4 vCPUs (AMD EPYC).", "r²SCAN single point, 19 runs: from 16 s (27 atoms, 36 k-points, spin-polarised) to 6.3 min (27 atoms, 288 k-points, spin-polarised) on 16 vCPUs, summing to 26 min.", "r²SCAN relaxation, 3 runs (spin-polarised): from 60 s (27 atoms, 48 k-points, 5 steps) to 7.7 min (27 atoms, 120 k-points, 14 steps) on 16 vCPUs (AMD EPYC), summing to 11 min.", "r²SCAN single point with band energies, 3 runs (54 atoms, 144 k-points, spin-polarised): from 4.1 min (bands at 15 k-points) to 9.7 min (bands at 116 k-points) on 16 vCPUs (AMD EPYC), summing to 19 min.", "Together these used 15 vCPU-hours."]}}